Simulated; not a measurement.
{"formula": "Ti5CN4", "space_group": "R-3m", "property": "surface energy and work function", "of": {"face": "(1 0 -1 1)", "terminations": ["N, with Ti at 0.78 Å and N at 1.56 Å beneath it as cut", "Ti, with N at 0.26 Å, C at 0.78 Å, Ti at 1.04 Å and Ti at 1.56 Å beneath it as cut"]}, "method": {"name": "r²SCAN on a slab", "program": "dft", "known_error": "In our r²SCAN tests, work functions were 0.2 eV too low on average and up to 0.7 (37 faces of 16 crystals), and five elements' mean surface energies within 21% of measurement; compounds' are untested."}, "notes": ["The surface stress is rough: in our test on one face of a metal, it went from 0.8 to 1.9 N/m with the mesh and the thickness.", "The cut isn't flat, but goes round some atoms.", "The cut breaks 46.0 Ti–Ti (2.99 to 3.03 Å), 29.7 Ti–N (2.11 to 2.16 Å) and 5.4 Ti–C (2.12 Å) bonds per nm², for the two new faces together.", "The slab's two sides differ, so its energy and stress are their means, and any pair of numbers is in the order of the terminations.", "The slab is bare and stoichiometric. A learned potential (PET-OMat) chose its cut and starting positions, from which r²SCAN relaxed it, with its middle held. A reconstruction may have been missed, and no other thickness was tried."], "structure": {"cell": {"a": 3.007, "c": 36.798}, "sites": [["Ti", "3a", 0, 0, 0], ["Ti", "6c", 0, 0, 0.1998], ["Ti", "6c", 0, 0, 0.3994], ["C", "3b", 0, 0, 0.5], ["N", "6c", 0, 0, 0.0988], ["N", "6c", 0, 0, 0.3001]], "relaxed_in": "r²SCAN", "starting_structure": "a calculated one from the Materials Project", "slab": {"atoms": 40, "thickness_A": 10.4, "surface_cell": {"a": 3.01, "b": 12.39, "gamma": 97.0}}}, "values": {"mean_surface_energy_J_per_m2": 2.86, "work_function_eV": [4.41, 3.86], "mean_tensile_surface_stress_averaged_over_directions_N_per_m": 0.8, "outer_atoms_move_out_from_slab_middle_A": [{"N": -0.29}, {"Ti": -0.22}]}, "ground_state": {"method": "r²SCAN", "program": "dft", "energy_above_hull_meV_per_atom": 11, "magnetic_order": "none"}, "run_times": {"this_property": ["The learned potential PET-OMat, first guess at the structure, which DFT may not use (10 atoms): 9 s on 4 vCPUs (Intel Xeon).", "The learned potential PET-OMat, screening and relaxations of candidate slabs, 3 runs (at most 112 atoms): from 29 s (1 face) to 2.6 min (14 faces) on 16 vCPUs, summing to 5.3 min.", "r²SCAN relaxation in a fixed cell (50 atoms, 36 k-points, cell with vacuum, 6 steps): 4 s on one H100 GPU.", "r²SCAN single point, 2 runs: 1.7 min (10 atoms, 2,232 k-points) and 1.8 min (50 atoms, 72 k-points, cell with vacuum) on 4 vCPUs (AMD EPYC 9R45).", "r²SCAN relaxation in a fixed cell, 2 runs (cell with vacuum): 11 s (20 atoms, 84 k-points, 5 steps) and 78 s (40 atoms, 36 k-points, 6 steps) on 16 vCPUs (AMD EPYC).", "r²SCAN single point, 4 runs: from 19 s (20 atoms, 198 k-points, cell with vacuum) to 1.7 min (40 atoms, 90 k-points, cell with vacuum) on 16 vCPUs (Intel Xeon), summing to 4.2 min.", "Together these used 3.2 vCPU-hours and 4 s of an H100.", "These runs were for 3 cuts of its faces together."]}}